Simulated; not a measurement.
{"formula": "C8H10Cu2F4N4O2", "space_group": "P2_1/c", "property": "Bader charges", "method": {"name": "r²SCAN+rVV10, with Bader's analysis of the density", "program": "our DFT code", "known_error": "In our tests on over 100 crystals, our DFT code's and VASP's mean charges of an element differed by 0.01 e in the median, and by about 0.3 e at most, in perchlorates, where our DFT code's match a calculation with all the electrons."}, "notes": ["Sites are numbered by element in the order of the structure's list, and are given only where an element's atoms differ by 0.05 e or more.", "A Bader charge is not an oxidation state: in a salt it's usually smaller, and in an alloy it also counts how the atoms share the space.", "Our own script averages the atoms' charges, and gives any maximum of the density on a bond between two like atoms of a non-metal or metalloid to those atoms.", "The remaining notes are on the crystal's structure and ground state.", "r²SCAN binds monovalent Cu in oxides too weakly against divalent Cu and the metal, by about 0.1 eV for each Cu atom in our test against measurement. So it makes Cu₂O unstable against CuO and Cu, though the real one is stable.", "Without a U, the gap in r²SCAN+rVV10 of a compound with moments on an open d shell can be several times too narrow.", "r²SCAN+rVV10 can choose the wrong magnetic order, or give one to a crystal that really has none."], "values": {"mean_charges_e": {"Cu": 1.31, "C": 0.58, "O": -1.25, "N": -1.3, "H": 0.35, "F": -0.77}, "charges_of_unlike_sites_e": {"C1": 0.6, "C2": 0.54, "C3": 0.01, "C4": 1.18, "H1": 0.66, "H2": 0.66, "H3": 0.14, "H4": 0.17, "H5": 0.11}, "mean_basin_volumes_Å3": {"Cu": 9.3, "C": 9.1, "O": 16.1, "N": 12.8, "H": 3.7, "F": 14.7}}, "structure": {"cell": {"a": 7.935, "b": 7.521, "c": 10.134, "beta": 116.3}, "sites": [["Cu", "4e", 0.1141, 0.0986, 0.4183], ["C", "4e", 0.2826, 0.5617, 0.6827], ["C", "4e", 0.3912, 0.1149, 0.7297], ["C", "4e", 0.4312, 0.6099, 0.653], ["C", "4e", 0.4856, 0.524, 0.9247], ["O", "4e", 0.1053, 0.6287, 0.2725], ["N", "4e", 0.3112, 0.5168, 0.8183], ["N", "4e", 0.3639, 0.072, 0.5935], ["H", "4e", 0.0777, 0.7209, 0.3308], ["H", "4e", 0.1263, 0.5149, 0.3284], ["H", "4e", 0.1386, 0.5599, 0.5982], ["H", "4e", 0.2677, 0.1539, 0.7421], ["H", "4e", 0.4089, 0.642, 0.5424], ["F", "4e", 0.0381, 0.6427, 0.9315], ["F", "4e", 0.1714, 0.1557, 0.9183]], "relaxed_in": "r²SCAN+rVV10", "starting_structure": "a measured one from the Crystallography Open Database"}, "ground_state": {"method": "r²SCAN+rVV10", "program": "our DFT code", "energy_above_hull_meV_per_atom": 200, "magnetic_order": "antiferromagnetic"}, "notes_on_the_results": {"notes": ["The remaining notes are on the crystal's structure and ground state.", "Its volume ends 5% smaller than in the measured structure from which it began. The calculation leaves out thermal and zero-point expansion."]}, "run_times": {"this_property": ["Our DFT code, r²SCAN+rVV10 single point with Bader charges (60 atoms, 72 k-points, spin-polarised): 2.8 min on 16 vCPUs (AMD EPYC)."]}}